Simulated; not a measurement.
{"formula": "BaYCuTe3", "space_group": "P2_1/m", "property": "Bader charges", "method": {"name": "r²SCAN+rVV10, with Bader's analysis of the density", "program": "our DFT code", "known_error": "In our tests on over 100 crystals, our DFT code's and VASP's mean charges of an element differed by 0.01 e in the median, and by about 0.3 e at most, in perchlorates, where our DFT code's match a calculation with all the electrons."}, "notes": ["Sites are numbered by element in the order of the structure's list, and are given only where an element's atoms differ by 0.05 e or more.", "A Bader charge is not an oxidation state: in a salt it's usually smaller, and in an alloy it also counts how the atoms share the space.", "Our own script averages the atoms' charges, and gives any maximum of the density on a bond between two like atoms of a non-metal or metalloid to those atoms.", "The values leave out spin–orbit coupling.", "The remaining notes are on the crystal's structure and ground state.", "r²SCAN+rVV10 puts Cu's and Ag's filled d levels too high, so such a compound's gap is typically 0.6 to 1.1 eV too narrow, and can close."], "structure": {"cell": {"a": 9.343, "b": 4.397, "c": 9.773, "beta": 105.12}, "sites": [["Ba", "2e", 0.1904, 0.25, 0.2472], ["Y", "2e", 0.6745, 0.25, 0.1575], ["Cu", "2e", 0.0754, 0.25, 0.5822], ["Te", "2e", 0.1053, 0.25, 0.864], ["Te", "2e", 0.552, 0.25, 0.8296], ["Te", "2e", 0.7845, 0.25, 0.4757]], "relaxed_in": "r²SCAN+rVV10", "starting_structure": "a calculated one from the Open Quantum Materials Database"}, "values": {"mean_charges_e": {"Ba": 1.4, "Y": 1.86, "Cu": 0.18, "Te": -1.15}, "charges_of_unlike_sites_e": {"Te1": -1.2, "Te2": -1.31, "Te3": -0.93}, "mean_basin_volumes_Å3": {"Ba": 28.2, "Y": 16.2, "Cu": 15.7, "Te": 43.9}}, "ground_state": {"method": "r²SCAN+rVV10", "program": "our DFT code", "energy_above_hull_meV_per_atom": 27, "magnetic_order": "none"}, "notes_on_the_results": {"notes": ["The remaining notes are on the crystal's structure and ground state.", "The crystal lies 27 meV per atom above another structure of this formula, a measured one (COD 1522271) in space group Cmcm."]}, "run_times": {"this_property": ["Our DFT code, r²SCAN+rVV10 single point with Bader charges (12 atoms, 100 k-points): 15 s on 16 vCPUs (AMD EPYC)."]}}